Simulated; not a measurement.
{"case": "Sn in place of Ge or Si at the interface of Si₀.₇₅Ge₀.₂₅ on Si(001)", "method": "The results below are calculated by density functional theory, and not measured. Each follows the name of its functional. The learned potential PET-MAD relaxed 172 starting structures. From its lowest, r²SCAN in our DFT code (PAW, 500 eV, Gaussian smearing of 0.1 eV) relaxed 11 to 0.02 eV/Å on a shifted 3×3 k-mesh, and gave the listed sites' values on 6×6. The cell keeps the clean superlattice's size. HSE06, also in our DFT code, ran on the whole cell at r²SCAN's structures. Its value is its difference from r²SCAN on 3×3, added to r²SCAN's. Taking that on 2×2 instead moves the energies and shifts that are given by up to 0.01 eV. Band edges are the bulk crystal's in the same functional, placed in the cell by the potential at its atoms. For the lower density, only each region's lowest site, and any undistorted rival of a distorted one, were relaxed again by r²SCAN in a wider cell, with spin where they had it and values on 2×2. The meshes leave a change of under about 0.03 eV between the densities unresolved. A site has spin only where a moment is given. Nothing has spin–orbit coupling.", "check_against_measurements": "Eight partition energies, of B, P and As between Si or Ge and SiGe and of Be and Zn at junctions on GaAs and InP, were compared with values worked out from measured concentrations, after scaling to the measured alloy where that differed. r²SCAN had the preferred side right in all eight and missed them by 0.05 eV (root mean square), and HSE06 by 0.07 eV, against 0.12 eV for guessing no preference. Arsenic was tested only against Ge, and the values on Si are means over two ordered alloys, of which that with 25% Ge gave P no preference. No measurement tested the segregation energies to the interface itself, the shifts, the offsets, any interstitial, any other dopant or host, or any other sort of junction.", "numerical_checks": "In 13 cases at such junctions, r²SCAN single points in VASP came within 0.02 eV of our DFT code's for one segregation energy each and any shift, and a finer k-mesh moved those by up to 0.02 eV. A longer search found no lower site for that energy. In eight more, with Li, Na, Cu, Br, Tl, Pb, Sc and Cd, r²SCAN in VASP came within 0.03 eV.", "limits": "This is one ordered interface at 0 K, with one dopant atom in each cell. It has no steps, dislocations, vacancies, clusters or second phases, which can dominate a real sample, and nothing tests whether so much of the dopant would dissolve.", "interface": "Calculated figures here are r²SCAN's, unless another method is named. The cell is a coherent (001) superlattice of 27 Å of Si and 28 Å of Si₀.₇₅Ge₀.₂₅, in the diamond structure, at r²SCAN's lattice constant of Si (a = 5.444 Å). The Si₀.₇₅Ge₀.₂₅ is compressed by 0.9% in the plane. The Si₀.₇₅Ge₀.₂₅ is an ordered stand-in for the random alloy, in which every atom has one Ge and three Si neighbours. Its planes come in pairs, alternately of pure Si and half Ge, and it ends at both faces in one plane of pure Si. The atoms and the period were relaxed in r²SCAN from the ideal lattice's sites. No intermixed or stepped interface was tried, and there are no dislocations.", "definitions": "The segregation energy is that of the cell with Sn on the lowest site found at the interface, less that with it on the lowest found in one side's interior, both in place of Ge or Si. It is negative where the dopant prefers the interface, which reaches from about 3.6 Å under the boundary to 2.8 Å over it. The boundary is the height at which Si, below, meets Si₀.₇₅Ge₀.₂₅. The energies in sites count from that lowest site at the interface. Every cell is neutral and has one dopant, so in an interior too the dopants form a sheet. Its carriers can pass to the other side, 1 to 2 nm away, so that reference isn't a bulk crystal's at a set Fermi level. The shift is the rise that the dopant gives to the bands of Si₀.₇₅Ge₀.₂₅ against those of Si, from the electrostatic potential at each side's deep atoms, followed along its slope to the boundary. Only one of the cell's two interfaces is doped. An offset is the edge of Si₀.₇₅Ge₀.₂₅ less that of Si. Sn was also tried as an interstitial, with DFT only where the potential put that near the lowest. Sites that replace different atoms are compared at the chemical potentials that the crystals Si and Si₃Ge set.", "warnings": ["The alloy is one ordered arrangement. In r²SCAN two such alloys on Si departed from a steady trend with Ge by about 0.1 eV in the conduction offset and 0.06 eV in donors' energies, so smaller values needn't have a random alloy's sign."], "dopant_density_in_1e14_per_cm2": 1.69, "segregation_energy_eV": {"from the interior of Si": {"r2SCAN": -0.02, "HSE06": -0.02}, "from the interior of Si₀.₇₅Ge₀.₂₅": {"r2SCAN": -0.01, "HSE06": 0.0}}, "band_offset_shift_eV": {"r2SCAN": 0.0, "HSE06": 0.0}, "lowest_site_at_the_interface": {"relaxed_in": "r2SCAN", "place": "the second atomic layer of Si", "sort": "in place of Si", "height_over_the_boundary_A": -2.0, "neighbours": "4 Si at 2.52 to 2.53 Å", "replaces_atom": 75}, "partition_energy_eV": {"inside Si₀.₇₅Ge₀.₂₅ less inside Si": {"r2SCAN": -0.02, "HSE06": -0.02}}, "band_offsets_eV": {"r2SCAN": {"clean": {"valence": 0.17, "conduction": -0.06}, "doped": {"valence": 0.17, "conduction": -0.06}}, "HSE06": {"clean": {"valence": 0.2, "conduction": -0.05}, "doped": {"valence": 0.2, "conduction": -0.05}}}, "at_a_lower_density_in_r2SCAN": {"dopant_density_in_1e14_per_cm2": 0.42, "segregation_energy_eV": {"from the interior of Si": -0.02, "from the interior of Si₀.₇₅Ge₀.₂₅": -0.01}, "band_offset_shift_eV": 0.0, "neighbours_at_the_interface": "4 Si at 2.53 to 2.54 Å"}, "sites": [{"relaxed_in": "r2SCAN", "place": "the interior of Si", "sort": "in place of Si", "height_over_the_boundary_A": -14.3, "neighbours": "4 Si at 2.52 Å", "replaces_atom": 37, "counts_as_the_interface": false, "energy_eV": {"r2SCAN": 0.02, "HSE06": 0.02}}, {"relaxed_in": "r2SCAN", "place": "the sixth atomic layer of Si", "sort": "in place of Si", "height_over_the_boundary_A": -7.5, "neighbours": "4 Si at 2.52 Å", "replaces_atom": 57, "counts_as_the_interface": false, "energy_eV": {"r2SCAN": 0.02}}, {"relaxed_in": "r2SCAN", "place": "the third atomic layer of Si", "sort": "in place of Si", "height_over_the_boundary_A": -3.4, "neighbours": "4 Si at 2.52 Å", "replaces_atom": 71, "counts_as_the_interface": true, "energy_eV": {"r2SCAN": 0.0, "HSE06": 0.0}, "band_offset_shift_eV": {"r2SCAN": 0.0, "HSE06": 0.0}}, {"relaxed_in": "r2SCAN", "place": "the second atomic layer of Si", "sort": "in place of Si", "height_over_the_boundary_A": -2.0, "neighbours": "4 Si at 2.52 to 2.53 Å", "replaces_atom": 75, "counts_as_the_interface": true, "energy_eV": {"r2SCAN": 0.0, "HSE06": 0.0}, "band_offset_shift_eV": {"r2SCAN": 0.0, "HSE06": 0.0}}, {"relaxed_in": "r2SCAN", "place": "the first atomic layer of Si", "sort": "in place of Si", "height_over_the_boundary_A": -0.7, "neighbours": "4 Si at 2.52 Å", "replaces_atom": 77, "counts_as_the_interface": true, "energy_eV": {"r2SCAN": 0.03}, "band_offset_shift_eV": {"r2SCAN": 0.0}}, {"relaxed_in": "r2SCAN", "place": "the first atomic layer of Si₀.₇₅Ge₀.₂₅", "sort": "in place of Si", "height_over_the_boundary_A": 0.7, "neighbours": "3 Si at 2.52 Å and 1 Ge at 2.55 Å", "replaces_atom": 81, "counts_as_the_interface": true, "energy_eV": {"r2SCAN": 0.0}, "band_offset_shift_eV": {"r2SCAN": -0.01}}, {"relaxed_in": "r2SCAN", "place": "the second atomic layer of Si₀.₇₅Ge₀.₂₅", "sort": "in place of Ge", "height_over_the_boundary_A": 2.1, "neighbours": "3 Si at 2.52 Å and 1 Ge at 2.55 Å", "replaces_atom": 85, "counts_as_the_interface": true, "energy_eV": {"r2SCAN": 0.01}, "band_offset_shift_eV": {"r2SCAN": 0.0}}, {"relaxed_in": "r2SCAN", "place": "the interior of Si₀.₇₅Ge₀.₂₅", "sort": "in place of Si", "height_over_the_boundary_A": 11.7, "neighbours": "3 Si at 2.52 Å and 1 Ge at 2.55 Å", "replaces_atom": 113, "counts_as_the_interface": false, "energy_eV": {"r2SCAN": 0.01}}, {"relaxed_in": "r2SCAN", "place": "the interior of Si₀.₇₅Ge₀.₂₅", "sort": "in place of Si", "height_over_the_boundary_A": 13.1, "neighbours": "3 Si at 2.52 Å and 1 Ge at 2.55 Å", "replaces_atom": 119, "counts_as_the_interface": false, "energy_eV": {"r2SCAN": 0.01, "HSE06": 0.0}}], "change_in_an_electrons_potential_energy": {"about": "In r²SCAN, with the dopant on that lowest site: the median over the other atoms in slices of 4 Å, against the deep atoms of Si.", "height_over_the_boundary_A": [-26, -22, -18, -14, -10, -6, -2, 2, 6, 10, 15, 18, 21, 26], "eV": [0.0, 0.0, 0.0, 0.0, 0.0, -0.02, 0.01, -0.02, 0.0, 0.0, 0.0, 0.0, 0.0, 0.0]}, "structures": {"about": "Cartesian positions in Å, both relaxed in r²SCAN. The doped one has the lowest site at the interface, and began from PET-MAD's relaxed structure. Atoms count from 1.", "cell": [[7.6995, 0.0, 0.0], [0.0, 7.6995, 0.0], [0.0, 0.0, 54.8742]], "boundary_z": 27.24, "clean": ["Si 3.846 1.933 0.700", "Si -0.004 5.783 0.701", "Si 3.846 5.768 0.700", "Si -0.004 1.918 0.701", "Si 0.004 0.001 2.069", "Si 3.854 3.850 2.068", "Si 3.840 0.001 2.056", "Si -0.010 3.850 2.056", "Si 1.925 0.001 3.429", "Si 5.775 3.850 3.429", "Si 5.769 0.001 3.417", "Si 1.920 3.850 3.417", "Si 1.923 1.928 4.784", "Si 5.772 5.778 4.784", "Si 1.923 5.772 4.784", "Si 5.773 1.923 4.784", "Si 3.848 1.926 6.145", "Si -0.002 5.776 6.145", "Si 3.848 5.774 6.145", "Si -0.002 1.924 6.145", "Si -0.001 0.000 7.507", "Si 3.849 3.850 7.507", "Si 3.847 0.000 7.505", "Si -0.003 3.850 7.505", "Si 1.924 0.000 8.868", "Si 5.773 3.850 8.868", "Si 5.773 0.000 8.866", "Si 1.923 3.850 8.866", "Si 1.923 1.925 10.228", "Si 5.774 5.775 10.228", "Si 1.924 5.774 10.228", "Si 5.773 1.925 10.228", "Si 3.849 1.925 11.589", "Si -0.001 5.775 11.589", "Si 3.849 5.774 11.589", "Si -0.001 1.925 11.589", "Si -0.001 0.000 12.950", "Si 3.849 3.850 12.950", "Si 3.849 0.000 12.950", "Si -0.001 3.850 12.950", "Si 1.924 0.000 14.311", "Si 5.774 3.850 14.311", "Si 5.774 0.000 14.311", "Si 1.924 3.850 14.311", "Si 1.925 1.925 15.672", "Si 5.774 5.775 15.672", "Si 1.924 5.775 15.672", "Si 5.774 1.925 15.671", "Si 3.850 1.925 17.033", "Si 0.000 5.774 17.033", "Si 3.849 5.775 17.033", "Si 0.000 1.926 17.032", "Si 0.000 0.000 18.393", "Si 3.849 3.850 18.392", "Si 3.850 0.000 18.395", "Si 0.001 3.850 18.394", "Si 1.924 0.001 19.754", "Si 5.774 3.850 19.753", "Si 5.776 0.000 19.755", "Si 1.926 3.850 19.755", "Si 1.926 1.924 21.116", "Si 5.776 5.774 21.115", "Si 1.926 5.776 21.115", "Si 5.775 1.927 21.115", "Si 3.851 1.923 22.476", "Si 0.001 5.772 22.476", "Si 3.851 5.778 22.476", "Si 0.001 1.928 22.476", "Si -0.001 0.001 23.831", "Si 3.849 3.851 23.831", "Si 3.854 0.001 23.844", "Si 0.005 3.851 23.844", "Si 1.919 0.001 25.192", "Si 5.769 3.850 25.192", "Si 5.784 0.001 25.205", "Si 1.934 3.850 25.205", "Si 1.928 1.918 26.560", "Si 5.777 5.768 26.560", "Si 1.928 5.782 26.560", "Si 5.777 1.933 26.560", "Si 3.853 1.898 27.918", "Si 0.003 5.748 27.918", "Si 3.853 5.802 27.918", "Si 0.003 1.952 27.918", "Ge -0.027 0.001 29.292", "Ge 3.822 3.850 29.292", "Si 3.879 0.001 29.307", "Si 0.029 3.850 29.307", "Ge 1.944 0.000 30.704", "Ge 5.794 3.849 30.704", "Si 5.760 0.000 30.717", "Si 1.910 3.850 30.717", "Si 1.927 1.941 32.093", "Si 5.776 5.791 32.093", "Si 1.927 5.758 32.093", "Si 5.776 1.908 32.093", "Si 3.851 1.904 33.449", "Si 0.002 5.754 33.448", "Si 3.851 5.795 33.448", "Si 0.002 1.945 33.448", "Ge -0.022 0.000 34.829", "Ge 3.828 3.850 34.829", "Si 3.871 0.000 34.832", "Si 0.022 3.849 34.832", "Ge 1.947 -0.001 36.241", "Ge 5.796 3.849 36.241", "Si 5.756 -0.001 36.242", "Si 1.907 3.849 36.242", "Si 1.925 1.943 37.624", "Si 5.775 5.793 37.624", "Si 1.925 5.755 37.624", "Si 5.775 1.905 37.624", "Si 3.850 1.905 38.979", "Si 0.000 5.754 38.980", "Si 3.850 5.794 38.980", "Si 0.000 1.944 38.980", "Ge -0.022 0.000 40.361", "Ge 3.828 3.849 40.361", "Si 3.869 0.000 40.362", "Si 0.018 3.849 40.363", "Ge 1.946 0.000 41.774", "Ge 5.795 3.850 41.773", "Si 5.754 -0.001 41.772", "Si 1.904 3.850 41.772", "Si 1.923 1.944 43.155", "Si 5.773 5.794 43.155", "Si 1.923 5.755 43.155", "Si 5.773 1.905 43.155", "Si 3.848 1.905 44.511", "Si -0.002 5.756 44.510", "Si 3.848 5.793 44.510", "Si -0.002 1.943 44.511", "Ge -0.023 -0.001 45.893", "Ge 3.827 3.850 45.893", "Si 3.866 -0.001 45.892", "Si 0.017 3.850 45.892", "Ge 1.945 0.000 47.306", "Ge 5.795 3.850 47.306", "Si 5.752 0.000 47.302", "Si 1.901 3.849 47.302", "Si 1.922 1.945 48.687", "Si 5.772 5.795 48.686", "Si 1.922 5.754 48.686", "Si 5.772 1.904 48.686", "Si 3.847 1.909 50.042", "Si -0.003 5.758 50.042", "Si 3.847 5.791 50.042", "Si -0.003 1.941 50.041", "Ge -0.020 0.000 51.430", "Ge 3.830 3.850 51.430", "Si 3.864 0.000 51.417", "Si 0.014 3.850 51.418", "Ge 1.952 0.001 52.843", "Ge 5.801 3.850 52.842", "Si 5.745 0.000 52.828", "Si 1.895 3.850 52.828", "Si 1.921 1.952 54.216", "Si 5.771 5.802 54.217", "Si 1.921 5.748 54.217", "Si 5.771 1.899 54.217"], "doped": ["Si 3.848 1.935 0.689", "Si -0.001 5.785 0.689", "Si 3.848 5.770 0.689", "Si -0.001 1.921 0.689", "Si 0.007 0.003 2.054", "Si 3.857 3.853 2.054", "Si 3.842 0.003 2.041", "Si -0.007 3.853 2.041", "Si 1.928 0.003 3.412", "Si 5.778 3.853 3.412", "Si 5.772 0.003 3.399", "Si 1.922 3.853 3.399", "Si 1.925 1.930 4.764", "Si 5.775 5.781 4.763", "Si 1.925 5.775 4.764", "Si 5.775 1.924 4.763", "Si 3.851 1.928 6.122", "Si 0.000 5.779 6.122", "Si 3.851 5.776 6.122", "Si 0.000 1.926 6.122", "Si 0.002 0.003 7.481", "Si 3.853 3.852 7.480", "Si 3.850 0.003 7.480", "Si -0.001 3.852 7.478", "Si 1.927 0.003 8.839", "Si 5.776 3.852 8.839", "Si 5.775 0.003 8.839", "Si 1.926 3.852 8.835", "Si 1.927 1.929 10.195", "Si 5.776 5.777 10.197", "Si 1.927 5.775 10.195", "Si 5.776 1.928 10.198", "Si 3.850 1.929 11.554", "Si 0.003 5.776 11.554", "Si 3.850 5.776 11.554", "Si 0.003 1.929 11.554", "Si 0.005 0.002 12.910", "Si 3.851 3.852 12.915", "Si 3.849 0.002 12.910", "Si 0.003 3.852 12.915", "Si 1.927 0.002 14.273", "Si 5.777 3.852 14.272", "Si 5.777 0.002 14.260", "Si 1.927 3.852 14.276", "Si 1.928 1.925 15.634", "Si 5.778 5.783 15.623", "Si 1.928 5.779 15.635", "Si 5.778 1.921 15.623", "Si 3.859 1.921 16.987", "Si -0.003 5.782 16.987", "Si 3.859 5.783 16.987", "Si -0.003 1.922 16.987", "Si 0.001 0.002 18.356", "Si 3.868 3.852 18.332", "Si 3.856 0.002 18.358", "Si -0.010 3.852 18.334", "Si 1.927 0.002 19.716", "Si 5.777 3.852 19.717", "Si 5.780 0.002 19.724", "Si 1.930 3.852 19.656", "Si 1.930 1.959 21.037", "Si 5.779 5.774 21.085", "Si 1.929 5.745 21.037", "Si 5.779 1.930 21.085", "Si 3.831 1.949 22.420", "Si 0.028 5.749 22.420", "Si 3.831 5.755 22.420", "Si 0.028 1.955 22.420", "Si 0.120 0.002 23.710", "Si 3.849 3.852 23.821", "Si 3.742 0.002 23.725", "Si 0.011 3.852 23.833", "Si 1.923 0.002 25.180", "Si 5.773 3.852 25.193", "Sn 5.789 0.002 25.204", "Si 1.938 3.852 25.199", "Si 1.932 1.923 26.559", "Si 5.782 5.649 26.672", "Si 1.932 5.781 26.559", "Si 5.782 2.055 26.672", "Si 3.833 1.925 27.964", "Si 0.034 5.726 27.965", "Si 3.833 5.779 27.964", "Si 0.034 1.979 27.965", "Ge -0.023 0.002 29.310", "Ge 3.788 3.852 29.362", "Si 3.881 0.002 29.326", "Si 0.068 3.852 29.377", "Ge 1.948 0.002 30.730", "Ge 5.797 3.852 30.729", "Si 5.764 0.002 30.738", "Si 1.913 3.852 30.810", "Si 1.931 1.927 32.145", "Si 5.780 5.795 32.118", "Si 1.931 5.777 32.145", "Si 5.780 1.910 32.118", "Si 3.862 1.900 33.484", "Si -0.001 5.763 33.484", "Si 3.862 5.804 33.484", "Si -0.001 1.941 33.484", "Ge -0.026 0.002 34.868", "Ge 3.833 3.852 34.855", "Si 3.882 0.003 34.871", "Si 0.023 3.852 34.859", "Ge 1.949 0.003 36.268", "Ge 5.800 3.852 36.268", "Si 5.759 0.002 36.283", "Si 1.910 3.852 36.266", "Si 1.928 1.947 37.647", "Si 5.778 5.793 37.654", "Si 1.928 5.757 37.647", "Si 5.778 1.912 37.654", "Si 3.852 1.910 39.003", "Si 0.005 5.756 39.003", "Si 3.852 5.795 39.003", "Si 0.005 1.949 39.003", "Ge -0.018 0.003 40.380", "Ge 3.829 3.852 40.383", "Si 3.871 0.003 40.382", "Si 0.023 3.853 40.384", "Ge 1.949 0.003 41.791", "Ge 5.798 3.853 41.791", "Si 5.758 0.003 41.788", "Si 1.908 3.853 41.792", "Si 1.926 1.946 43.171", "Si 5.776 5.797 43.169", "Si 1.926 5.759 43.171", "Si 5.776 1.908 43.169", "Si 3.852 1.909 44.522", "Si 0.001 5.759 44.523", "Si 3.852 5.797 44.523", "Si 0.001 1.946 44.523", "Ge -0.020 0.003 45.903", "Ge 3.830 3.853 45.902", "Si 3.870 0.003 45.901", "Si 0.020 3.853 45.901", "Ge 1.948 0.003 47.312", "Ge 5.798 3.853 47.312", "Si 5.755 0.003 47.309", "Si 1.905 3.853 47.308", "Si 1.925 1.949 48.689", "Si 5.775 5.798 48.689", "Si 1.925 5.757 48.689", "Si 5.775 1.907 48.689", "Si 3.850 1.912 50.042", "Si 0.000 5.762 50.042", "Si 3.850 5.794 50.042", "Si 0.000 1.944 50.042", "Ge -0.018 0.003 51.428", "Ge 3.832 3.853 51.428", "Si 3.866 0.003 51.415", "Si 0.016 3.853 51.415", "Ge 1.954 0.003 52.837", "Ge 5.804 3.853 52.837", "Si 5.748 0.003 52.822", "Si 1.898 3.853 52.822", "Si 1.923 1.955 54.208", "Si 5.773 5.804 54.208", "Si 1.923 5.751 54.208", "Si 5.773 1.901 54.208"]}, "run_times": ["r²SCAN relaxation in our DFT code, 12 runs (160 atoms): 84 to 134 s each on 16 vCPUs (AMD EPYC).", "search of the dopant's sites with the learned potential PET-MAD (160 atoms): 503 s on 16 vCPUs (AMD EPYC).", "r²SCAN single point in our DFT code, 22 runs (2 to 160 atoms): 4 to 292 s each on 16 vCPUs (AMD EPYC, Intel Xeon).", "run in our DFT code that needed a larger machine (160 atoms): 154 s on 16 vCPUs (AMD EPYC).", "HSE06 single point in our DFT code (160 atoms): 221 s on 60 vCPUs (Intel Xeon).", "HSE06 single point in our DFT code, 4 runs (160 atoms): 132 to 157 s each on 32 vCPUs (AMD EPYC).", "HSE06 single point in our DFT code, 5 runs (160 atoms): 110 to 135 s each on 16 vCPUs (AMD EPYC).", "r²SCAN relaxation in our DFT code, 4 runs (640 atoms): 204 to 816 s each on 60 vCPUs (AMD EPYC, Intel Xeon).", "r²SCAN single point in our DFT code, 4 runs (640 atoms): 188 to 511 s each on 32 vCPUs (AMD EPYC).", "r²SCAN band edges of a bulk crystal in our DFT code, 4 runs (2 to 8 atoms): 4 to 18 s each on 16 vCPUs (AMD EPYC).", "HSE06 band edges of a bulk crystal in our DFT code, 2 runs (2 to 8 atoms): 6 to 17 s each on 16 vCPUs (AMD EPYC)."]}